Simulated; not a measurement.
{"formula": "Co7Zn", "space_group": "Fm-3m", "property": "electric field gradients and quadrupole couplings", "method": {"name": "r²SCAN", "program": "dft", "known_error": "In our tests on 74 crystals, none a known magnet or with a U, 83 quadrupole couplings lay typically 10% from the measured ones, but small ones can be far off, and in four salts with nearly degenerate d orbitals Fe's Mössbauer splittings were mostly 1.6 to 3 times too large."}, "notes": ["The gradients are for atoms at rest. Vzz is the tensor's principal value of largest size. A coupling is the size of eQVzz/h, for the isotope's tabulated quadrupole moment Q (Stone, IAEA, INDC(NDS)-0833, 2021). A site's number counts its element's sites in the structure's order.", "The gradients are those of the magnetic state, whose order, uneven filling of the orbitals or slight distortion can give a site a gradient or an asymmetry that the structure's symmetry forbids. Where it makes a site's atoms differ, the largest is given. An NQR line leaves out the hyperfine field of that order, which would split it.", "The remaining notes are on the crystal's structure and ground state.", "r²SCAN puts the magnetic metals Cr, Fe and Co too low in energy beside many of their compounds, so one that has been made can seem unstable, most of all where that element is among its competing phases.", "r²SCAN can give a metal moments that are too large, or that the real one lacks, and can choose the wrong order."], "values": {"sites": {"Co1": {"Vzz_1e21_V_per_m2": 0.0}, "Co2": {"Vzz_1e21_V_per_m2": -3.38, "asymmetry": 0.1, "Vzz_axis": "along ⟨110⟩ (towards a neighbouring Co)", "isotope": "59Co", "quadrupole_coupling_size_MHz": 34.3, "highest_NQR_line_MHz": 7.34}, "Zn": {"Vzz_1e21_V_per_m2": 0.0}}}, "structure": {"cell": {"a": 7.093}, "sites": [["Co", "4a", 0, 0, 0], ["Co", "24d", 0, 0.25, 0.25], ["Zn", "4b", 0.5, 0.5, 0.5]], "relaxed_in": "r²SCAN", "starting_structure": "a calculated one from the Alexandria database"}, "ground_state": {"method": "r²SCAN", "program": "dft", "energy_above_hull_meV_per_atom": 69, "magnetic_order": "ferromagnetic"}, "notes_on_the_results": {"notes": ["By Löwdin's projections, Co2's d orbitals hold 7.80 electrons, and dxy + dx²−y² − (dxz + dyz)/2 − dz² is −0.09, with z along the axis of Vzz. These counts move charge from anions to cations, so they compare only between sites with like neighbours, and to about 0.03 electron. A positive imbalance makes Vzz more positive, but uneven p orbitals, which aren't counted, often outweigh it."]}, "run_times": {"this_property": ["r²SCAN single point with electric field gradients (8 atoms, 16×16×16 k-mesh, spin-polarised): 33 s on 16 vCPUs (AMD EPYC).", "r²SCAN single point with electric field gradients (8 atoms, 13×13×13 k-mesh, spin-polarised): 1.8 min on 4 vCPUs (Intel Xeon).", "r²SCAN single point (8 atoms, 1,024 k-points, spin-polarised): 67 s on 4 vCPUs (Intel Xeon).", "Together these used 21 vCPU-minutes."]}}